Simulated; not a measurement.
{"formula": "AgBiF5", "space_group": "C2/c", "property": "altermagnetism and spin splitting", "method": {"name": "r²SCAN", "program": "dft", "known_error": "Its classing of a given order agreed with a second analysis for all 137 antiferromagnets in our tests, so it is as sure as the calculated order and structure."}, "notes": ["These values belong to the calculated collinear order, which may well not be the real one, and another order would have others.", "The values leave out spin–orbit coupling.", "The remaining notes are on the crystal's structure and ground state.", "r²SCAN can choose the wrong magnetic order, or give one to a crystal that really has none."], "caution": "The crystal's structure or ground state is in some doubt; see the notes after the results.", "values": {"is_altermagnet": false, "largest_spin_moment_within_a_sphere_μB": 0.45}, "structure": {"cell": {"a": 9.547, "b": 6.978, "c": 8.515, "beta": 116.9}, "sites": [["Ag", "4e", 0, 0.468, 0.25], ["Bi", "4a", 0, 0, 0], ["F", "4e", 0, 0.1184, 0.25], ["F", "8f", 0.0183, 0.3073, 0.9545], ["F", "8f", 0.2421, 0.4655, 0.3611]], "relaxed_in": "r²SCAN", "starting_structure": "a calculated one from the Alexandria database"}, "ground_state": {"method": "r²SCAN", "program": "dft", "energy_above_hull_meV_per_atom": 124, "magnetic_order": "antiferromagnetic"}, "notes_on_the_results": {"notes": ["In the calculated order, spins are opposed in all of the Ag–Ag pairs at 4.28 Å and in all at 5.64 Å. The real crystal's pattern can be another.", "It isn't an altermagnet, since an inversion takes one spin's atoms to the other's, which makes the two spins' bands the same at every k-point. None of the orders that were searched is one.", "The remaining notes are on the crystal's structure and ground state.", "Another structure of this formula, one from Alexandria in space group C2/c too but with its atoms arranged differently, lies 65 meV per atom below the crystal.", "Against the structure on which the magnetic orders were first compared, the lowest one's relaxation shifts atoms by up to 0.07 Å.", "Without a U, the gap in r²SCAN of a compound with moments on an open d shell can be several times too narrow."]}}